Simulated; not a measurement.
{"formula": "NbP2Se6", "space_group": "P1", "property": "orbital make-up of the electronic states", "method": {"name": "r²SCAN+rVV10, with Löwdin's projections of the states", "program": "our DFT code", "known_error": "In our tests on 61 crystals, our DFT code and VASP agreed within 0.05 eV on a centre and 1 point on a share nine times in ten, but another choice of orbitals often changes a share by 10 to 60% of itself, and typically moves a centre by 0.1 eV, or by 0.3 for an early metal's d and 0.7 for a metal's p."}, "notes": ["Our DFT code projects the states on free atoms' orbitals, made orthogonal by Löwdin's method, and our own script averages over energy, so counts and shares are approximate.", "A shell's centre is the mean energy of the middle 80% of its filled states, over all its element's atoms, and its marks are the means around their 10% and 90% points. Its count includes its share of the bonds, so a formally empty shell has one too.", "Energies are from the valence-band top, and states are counted down to −17 eV. A shell may have gaps between its marks, so its centre is a mean and needn't be a level. Weight in a distant band can pull a mark far out, and the centre too.", "The shares of the highest filled and the lowest empty state are means over any states that are degenerate with them. Those within 0.3 eV can differ, since a flatter band nearby can outweigh that state.", "The rest of the states lies in shells that aren't named, such as most elements' outer s, or in no orbital, as between the atoms. Most metals' empty p shells aren't projected on, so their neighbours' counts and shares take in part of that weight.", "These states are calculated without spin–orbit coupling, which would split Se 4p.", "The remaining notes are on the crystal's structure and ground state.", "Without a U, the gap in r²SCAN+rVV10 of a compound with moments on an open d shell can be several times too narrow.", "r²SCAN+rVV10 can choose the wrong magnetic order, or give one to a crystal that really has none."], "caution": "The crystal's structure or ground state is in some doubt; see the notes after the results.", "values": {"filled_shells": {"Nb 4d": {"electrons_per_atom": 3.9, "centre_eV": -2.91, "lower_mark_eV": null, "upper_mark_eV": -0.4}, "P 3p": {"electrons_per_atom": 3.0, "centre_eV": null, "lower_mark_eV": null, "upper_mark_eV": -3.0}, "Se 4p": {"electrons_per_atom": 4.3, "centre_eV": -3.03, "lower_mark_eV": -6.3, "upper_mark_eV": -1.2}}, "shares_within_0.3_eV_of_the_valence_band_top_percent": {"Nb 4d": 55, "Se 4p": 35, "P 3p": 5, "the rest": 4}, "shares_within_0.3_eV_of_the_conduction_band_bottom_percent": {"Nb 4d": 61, "Se 4p": 29, "P 3p": 5, "the rest": 5}, "shares_of_the_highest_filled_state_percent": {"Nb 4d": 46, "Se 4p": 44, "P 3p": 6, "the rest": 4}, "shares_of_the_lowest_empty_state_percent": {"Nb 4d": 62, "Se 4p": 26, "P 3p": 5, "the rest": 6}, "other_spins_edge_below_the_valence_band_top_eV": 0.72, "other_spins_edge_above_the_conduction_band_bottom_eV": 0.16, "top_and_bottom_have_opposite_spins": false}, "structure": {"cell": {"a": 6.322, "b": 6.403, "c": 7.506, "alpha": 65.15, "beta": 65.25, "gamma": 60.44}, "sites": [["Nb", "1a", 0, 0, 0], ["P", "1a", 0.6291, 0.5879, 0.1646], ["P", "1a", 0.7304, 0.6987, 0.8297], ["Se", "1a", 0.0848, 0.3825, 0.7405], ["Se", "1a", 0.2516, 0.8746, 0.2546], ["Se", "1a", 0.4156, 0.7461, 0.7475], ["Se", "1a", 0.6155, 0.2143, 0.2565], ["Se", "1a", 0.796, 0.0425, 0.7402], ["Se", "1a", 0.9247, 0.5764, 0.2484]], "relaxed_in": "r²SCAN+rVV10", "starting_structure": "a calculated one from the Alexandria database"}, "ground_state": {"method": "r²SCAN+rVV10", "program": "our DFT code", "energy_above_hull_meV_per_atom": 41, "magnetic_order": "ferromagnetic", "kind_of_order_is_decided_in_this_method": false}, "notes_on_the_results": {"notes": ["Part of P 3p lies far down, among the s bands, which pull its lower mark down to −13.7 eV, and can pull its centre too, which comes out at −7.05 eV, so neither is given as a value.", "Part of Nb 4d lies far down, among the s bands, which pull its lower mark down to −8.4 eV, so that isn't given as a value.", "The remaining notes are on the crystal's structure and ground state.", "The crystal's relaxation began in space group R3 with 9 atoms in the primitive cell, and didn't keep that symmetry.", "The magnetic order is undecided, since an order that lay near or below parallel spins in rougher runs has no final run on this structure."]}, "run_times": {"this_property": ["Our DFT code, r²SCAN+rVV10 single point with density of states (36 atoms, 75 k-points, 240-point k-mesh for the density of states, spin-polarised): 28 min on 16 vCPUs (AMD EPYC)."]}}